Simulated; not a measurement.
{"formula": "Bi12VO20", "space_group": "I23", "property": "Bader charges", "method": {"name": "r²SCAN+U (U = 1 eV on V), with Bader's analysis of the density", "program": "our DFT code", "known_error": "In our tests on over 100 crystals, our DFT code's and VASP's mean charges of an element differed by 0.01 e in the median, and by about 0.3 e at most, in perchlorates, where our DFT code's match a calculation with all the electrons."}, "notes": ["Sites are numbered by element in the order of the structure's list, and are given only where an element's atoms differ by 0.05 e or more.", "A Bader charge is not an oxidation state: in a salt it's usually smaller, and in an alloy it also counts how the atoms share the space.", "Our own script averages the atoms' charges, and gives any maximum of the density on a bond between two like atoms of a non-metal or metalloid to those atoms.", "Electrons between the atoms, as in an electride, count as an atom's unless the density has a maximum there.", "The values leave out spin–orbit coupling."], "caution": "The crystal's structure or ground state is in some doubt; see the notes after the results.", "values": {"mean_charges_e": {"Bi": 1.85, "V": 2.22, "O": -1.22}, "charges_of_unlike_sites_e": {"O1": -1.16, "O2": -1.24, "O3": -1.23}, "mean_basin_volumes_Å3": {"Bi": 20.4, "V": 7.4, "O": 14.4}}, "structure": {"cell": {"a": 10.256}, "sites": [["Bi", "24f", 0.0222, 0.1765, 0.6764], ["V", "2a", 0, 0, 0], ["O", "8c", 0.0971, 0.0971, 0.0971], ["O", "8c", 0.3022, 0.3022, 0.3022], ["O", "24f", 0.0091, 0.3667, 0.2524]], "relaxed_in": "r²SCAN+U (U = 1 eV on V)", "starting_structure": "a guess, made by putting other elements into another crystal's structure, and relaxing or resizing it with learned potentials"}, "ground_state": {"method": "r²SCAN+U", "program": "our DFT code", "energy_above_hull_meV_per_atom": 15, "magnetic_order": "none"}, "notes_on_the_results": {"notes": ["The remaining notes are on the crystal's structure and ground state.", "Another structure of this formula, one built by analogy with a form of Bi₁₂ZnO₂₀, in space group I222, which starts out like the crystal and relaxes to a lower minimum, lies 7 meV per atom below the crystal.", "The ground state's Fermi level lies about 0.3 eV above a gap of about 2.9 eV, with 1 electron between them for every 33 atoms. A functional without exact exchange, or a high symmetry, can spread out a carrier that the real crystal traps.", "The crystal comes out as a metal with its U, which suits insulators: a U favours moments, and an order of charges or orbitals that would open a gap can be missed.", "Spin–orbit coupling takes the ground state's density of states at the Fermi level from 0.22 to 0.16 per eV per atom."]}, "run_times": {"this_property": ["Our DFT code, r²SCAN+U single point with Bader charges (33 atoms, 6×6×6 k-mesh): 32 s on 16 vCPUs (AMD EPYC)."]}}